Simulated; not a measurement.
{"formula": "Li3Mn2PaSe6", "space_group": "C2/m", "property": "altermagnetism and spin splitting", "method": {"name": "r²SCAN", "program": "dft", "known_error": "Its classing of a given order agreed with a second analysis for all 137 antiferromagnets in our tests, so it is as sure as the calculated order and structure."}, "notes": ["These values belong to the calculated collinear order, which may well not be the real one, and another order would have others.", "The values leave out spin–orbit coupling.", "The remaining notes are on the crystal's structure and ground state.", "Few compounds of Pa have been made, so a missing competing phase is likelier than usual.", "With spin–orbit coupling a gap in r²SCAN is usually too narrow, so it needn't be nearer the real one than the gap without.", "r²SCAN can choose the wrong magnetic order, or give one to a crystal that really has none."], "caution": "The crystal's structure or ground state is in some doubt; see the notes after the results.", "structure": {"cell": {"a": 6.737, "b": 11.667, "c": 6.833, "beta": 109.15}, "sites": [["Li", "2a", 0, 0, 0], ["Li", "4g", 0, 0.3349, 0], ["Mn", "4h", 0, 0.167, 0.5], ["Pa", "2d", 0, 0.5, 0.5], ["Se", "4i", 0.2423, 0, 0.7441], ["Se", "8j", 0.2493, 0.1694, 0.2548]], "relaxed_in": "r²SCAN", "starting_structure": "a calculated one from the Alexandria database"}, "values": {"is_altermagnet": false, "largest_spin_moment_within_a_sphere_μB": 4.4}, "ground_state": {"method": "r²SCAN", "program": "dft", "energy_above_hull_meV_per_atom": 0, "magnetic_order": "antiferromagnetic"}, "notes_on_the_results": {"notes": ["In the calculated order, spins are opposed in all of the Mn–Mn pairs at 3.89 Å. The real crystal's pattern can be another.", "It isn't an altermagnet, since an inversion takes one spin's atoms to the other's, which makes the two spins' bands the same at every k-point. None of the orders that were searched is one.", "The remaining notes are on the crystal's structure and ground state.", "Without a U, the gap in r²SCAN of a compound with moments on an open d shell can be several times too narrow."]}}